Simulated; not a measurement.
{"formula": "LaLuO3", "space_group": "Pnma", "property": "phonon spectrum", "method": {"name": "harmonic phonons by finite displacements in r²SCAN", "program": "The DFT code for the forces and phonopy 4.13 for the interpolation, with our own scripts for the force constants and sums", "known_error": "In our tests of r²SCAN on insulators without moments, the highest optical frequency at Γ, without any longitudinal shift, was typically 1.3% from the measured one (91 crystals) and the entropy at 298 K 1.2% (62), with nine in ten within about 6 and 4%, but one soft polar mode was 30% too low."}, "notes": ["The force constants are from frozen waves at 8 distinct wavevectors, on a superlattice that is at least 11 Å across.", "The LO–TO splitting is from Born charges and ε∞ found by perturbation theory with r²SCAN.", "The sums over the modes are given whether or not the crystal survives to each temperature, and leave out anharmonicity and thermal expansion.", "An instability between the calculated wavevectors could be missed, as could a weak one to a uniform strain.", "The Debye temperature is that of a Debye spectrum with the same mean frequency, and can lie far from the usual one, which rests on the sound waves.", "The dispersion's lines are in the reciprocal axes of the conventional cell, and run from Γ up to the wave that doubles the primitive cell. A point with * is interpolated, which is least sure for the lowest branches, and can make a real mode imaginary. At ζ = 0 the longitudinal modes have their shift for that direction.", "Wavevectors q are in the reciprocal axes of the conventional cell.", "The remaining notes are on the crystal's structure and ground state.", "The gap in r²SCAN is typically 20 to 30% too narrow, by our tests."], "values": {"has_imaginary_modes": false, "highest_frequency_cm-1": 633, "optical_frequencies_at_gamma_cm-1": [76, 76, 82, 85, 101, 103, 106, 111, 112, 112, 117, 118, 125, 136, 144, 146, 156, 161, 165, 172, 178, 195, 198, 207, 208, 217, 223, 241, 244, 260, 264, 291, 296, 299, 318, 320, 340, 351, 370, 387, 390, 403, 412, 436, 441, 441, 449, 460, 470, 476, 488, 491, 496, 500, 581, 628, 633], "frequencies_at_zone_boundary_cm-1": {"q = (1/2, 0, 1/2)": [39, 39, 63, 63, 90, 90, 91, 91, 98, 98, 101, 101, 117, 117, 119, 119, 151, 151, 156, 156, 157, 157, 191, 191, 193, 193, 197, 197, 235, 235, 252, 252, 280, 280, 284, 284, 327, 327, 345, 345, 348, 348, 363, 363, 425, 425, 445, 445, 448, 448, 480, 480, 482, 482, 491, 491, 610, 610, 615, 615], "q = (0, 1/2, 0)": [56, 56, 59, 59, 69, 69, 96, 96, 96, 96, 113, 113, 117, 117, 127, 127, 136, 136, 157, 157, 170, 170, 181, 181, 202, 202, 205, 205, 228, 228, 246, 246, 246, 246, 301, 301, 319, 319, 337, 337, 379, 379, 382, 382, 443, 443, 450, 450, 455, 455, 461, 461, 483, 483, 498, 498, 570, 570, 630, 630], "q = (1/2, 1/2, 0)": [60, 60, 60, 60, 78, 78, 78, 78, 98, 98, 98, 98, 147, 147, 147, 147, 151, 151, 151, 151, 163, 163, 163, 163, 194, 194, 194, 194, 230, 230, 230, 230, 287, 287, 287, 287, 346, 346, 346, 346, 359, 359, 359, 359, 452, 452, 452, 452, 469, 469, 469, 469, 484, 484, 484, 484, 607, 607, 607, 607], "q = (0, 1/2, 1/2)": [62, 62, 74, 74, 78, 78, 83, 83, 90, 90, 98, 98, 130, 130, 132, 132, 146, 146, 154, 154, 166, 166, 167, 167, 183, 183, 209, 209, 216, 216, 233, 233, 269, 269, 304, 304, 324, 324, 326, 326, 360, 360, 373, 373, 449, 449, 458, 458, 466, 466, 468, 468, 482, 482, 504, 504, 606, 606, 608, 608], "q = (0, 0, 1/2)": [63, 63, 66, 66, 74, 74, 80, 80, 99, 99, 102, 102, 131, 131, 135, 135, 142, 142, 154, 154, 157, 157, 172, 172, 182, 182, 207, 207, 227, 227, 233, 233, 260, 260, 320, 320, 321, 321, 334, 334, 353, 353, 362, 362, 431, 431, 464, 464, 467, 467, 470, 470, 484, 484, 505, 505, 605, 605, 612, 612], "q = (1/2, 0, 0)": [64, 64, 66, 66, 80, 80, 85, 85, 102, 102, 104, 104, 118, 118, 136, 136, 138, 138, 162, 162, 170, 170, 178, 178, 181, 181, 209, 209, 231, 231, 235, 235, 281, 281, 306, 306, 319, 319, 343, 343, 351, 351, 374, 374, 434, 434, 451, 451, 469, 469, 475, 475, 478, 478, 493, 493, 607, 607, 611, 611], "q = (1/2, 1/2, 1/2)": [75, 75, 75, 75, 81, 81, 81, 81, 100, 100, 100, 100, 115, 115, 115, 115, 148, 148, 148, 148, 177, 177, 177, 177, 197, 197, 197, 197, 246, 246, 246, 246, 273, 273, 273, 273, 346, 346, 346, 346, 352, 352, 352, 352, 442, 442, 442, 442, 463, 463, 463, 463, 484, 484, 484, 484, 612, 612, 612, 612]}, "dispersion_cm-1": {"(ζ, 0, 0)": {"ζ = 0": [0, 0, 0, 76, 79, 82, 85, 101, 103, 106, 111, 112, 112, 117, 118, 125, 142, 146, 151, 156, 161, 165, 172, 178, 195, 198, 207, 210, 217, 241, 243, 260, 264, 291, 296, 299, 317, 318, 320, 351, 370, 387, 389, 390, 403, 412, 436, 441, 441, 460, 466, 476, 488, 491, 496, 500, 581, 599, 628, 633], "ζ = 1/4*": [39, 43, 73, 75, 79, 86, 87, 90, 93, 101, 104, 107, 109, 121, 122, 129, 137, 140, 160, 161, 164, 169, 174, 176, 197, 197, 207, 208, 211, 235, 247, 251, 265, 288, 304, 309, 312, 314, 339, 345, 345, 375, 375, 390, 423, 428, 438, 448, 451, 462, 471, 476, 482, 490, 494, 498, 587, 601, 623, 627], "ζ = 1/2": [64, 64, 66, 66, 80, 80, 85, 85, 102, 102, 104, 104, 118, 118, 136, 136, 138, 138, 162, 162, 170, 170, 178, 178, 181, 181, 209, 209, 231, 231, 235, 235, 281, 281, 306, 306, 319, 319, 343, 343, 351, 351, 374, 374, 434, 434, 451, 451, 469, 469, 475, 475, 478, 478, 493, 493, 607, 607, 611, 611]}, "(0, ζ, 0)": {"ζ = 0": [0, 0, 0, 76, 76, 85, 97, 101, 103, 106, 112, 112, 117, 118, 125, 131, 136, 144, 146, 156, 161, 172, 178, 179, 198, 207, 208, 217, 223, 223, 241, 244, 260, 264, 291, 296, 318, 320, 340, 351, 370, 387, 390, 403, 411, 412, 438, 441, 449, 460, 470, 476, 488, 491, 496, 500, 559, 581, 628, 633], "ζ = 1/4*": [29, 31, 50, 70, 73, 82, 88, 93, 103, 104, 114, 115, 117, 121, 122, 132, 135, 146, 147, 151, 169, 172, 176, 187, 193, 205, 207, 213, 225, 226, 242, 242, 254, 259, 294, 303, 314, 322, 333, 355, 364, 385, 386, 392, 425, 433, 441, 447, 449, 462, 467, 469, 486, 488, 497, 500, 562, 578, 629, 633], "ζ = 1/2": [56, 56, 59, 59, 69, 69, 96, 96, 96, 96, 113, 113, 117, 117, 127, 127, 136, 136, 157, 157, 170, 170, 181, 181, 202, 202, 205, 205, 228, 228, 246, 246, 246, 246, 301, 301, 319, 319, 337, 337, 379, 379, 382, 382, 443, 443, 450, 450, 455, 455, 461, 461, 483, 483, 498, 498, 570, 570, 630, 630]}, "(0, 0, ζ)": {"ζ = 0": [0, 0, 0, 76, 76, 82, 87, 101, 103, 106, 111, 112, 112, 117, 118, 136, 142, 144, 146, 161, 162, 165, 172, 178, 195, 207, 208, 209, 223, 241, 244, 257, 260, 264, 291, 296, 299, 318, 340, 351, 370, 387, 390, 403, 412, 436, 436, 441, 449, 460, 466, 470, 476, 491, 496, 500, 581, 590, 628, 633], "ζ = 1/4*": [40, 41, 76, 76, 78, 81, 82, 89, 92, 97, 100, 105, 110, 117, 130, 137, 141, 146, 149, 157, 159, 165, 179, 188, 190, 199, 202, 211, 211, 233, 240, 246, 249, 272, 305, 306, 315, 317, 340, 342, 348, 369, 377, 380, 420, 435, 447, 453, 462, 464, 475, 475, 482, 488, 497, 498, 590, 594, 621, 628], "ζ = 1/2": [63, 63, 66, 66, 74, 74, 80, 80, 99, 99, 102, 102, 131, 131, 135, 135, 142, 142, 154, 154, 157, 157, 172, 172, 182, 182, 207, 207, 227, 227, 233, 233, 260, 260, 320, 320, 321, 321, 334, 334, 353, 353, 362, 362, 431, 431, 464, 464, 467, 467, 470, 470, 484, 484, 505, 505, 605, 605, 612, 612]}}, "density_of_states": {"bin_width_cm-1": 40, "percent_of_modes": [0, 9, 13, 11, 10, 7, 6, 4, 8, 4, 2, 11, 6, 0, 2, 5]}, "mean_frequency_cm-1": 274, "mean_frequency_by_element_cm-1": {"La": 129, "Lu": 142, "O": 366}, "debye_temperature_of_the_mean_frequency_K": 526, "widest_gap_cm-1": 54, "branch_groups": [{"branches": 56, "range_cm-1": [0, 505], "kinetic_energy_percent": {"O": 57, "La": 21, "Lu": 21}}, {"branches": 4, "range_cm-1": [559, 633], "kinetic_energy_percent": {"O": 97}}], "zero_point_energy_meV_per_atom": 51.0, "vibrational_free_energy_meV_per_atom": {"50 K": 51, "100 K": 48, "200 K": 35, "298 K": 13, "600 K": -94, "1000 K": -293}, "vibrational_entropy_J_per_K_mol_atoms": {"50 K": 2.4, "100 K": 7.7, "200 K": 17.7, "298 K": 25.5, "600 K": 41.3, "1000 K": 53.7}, "isochoric_heat_capacity_J_per_K_mol_atoms": {"50 K": 4.9, "100 K": 10.8, "200 K": 17.8, "298 K": 21.0, "600 K": 23.8, "1000 K": 24.5}, "isochoric_specific_heat_at_298_K_J_per_g_K": 0.29, "mean_on_site_force_constant_N_per_m": {"La": 181, "Lu": 259, "O": 145}, "rms_displacement_along_one_axis_at_298_K_Å": {"La": 0.078, "Lu": 0.063, "O": 0.094}, "rms_displacement_along_one_axis_at_0_K_Å": {"La": 0.034, "Lu": 0.029, "O": 0.06}, "rms_displacement_by_axis_at_298_K_Å": {"La": {"a": 0.072, "b": 0.084, "c": 0.077}, "Lu": {"a": 0.062, "b": 0.064, "c": 0.063}, "O": {"a": 0.091, "b": 0.101, "c": 0.091}}}, "structure": {"cell": {"a": 6.009, "b": 8.373, "c": 5.818}, "sites": [["La", "4c", 0.0491, 0.25, 0.4856], ["Lu", "4a", 0, 0, 0], ["O", "4c", 0.4498, 0.25, 0.62], ["O", "8d", 0.1963, 0.5637, 0.6947]], "relaxed_in": "r²SCAN", "starting_structure": "a calculated one from the Materials Project"}, "ground_state": {"method": "r²SCAN", "program": "dft", "energy_above_hull_meV_per_atom": 0, "magnetic_order": "none"}, "notes_on_the_results": {"notes": ["The optical frequencies at Γ are without the shift of the longitudinal modes, which takes none above the highest.", "The zone's boundary is listed only where a wave doubles the cell. The softest mode there has 56% of its kinetic energy on La, 24% on Lu and 20% on O, and moves the atoms mostly along b. O moves furthest."]}, "run_times": {"this_property": ["r²SCAN single point, 21 runs (20 atoms, 32 k-points): 25 to 40 s each on 4 vCPUs (AMD EPYC), summing to 12 min.", "r²SCAN single point, 60 runs (40 atoms, 16 k-points): 15 to 27 s each on 16 vCPUs (AMD EPYC), summing to 20 min.", "r²SCAN DFPT permittivity and Born charges with their ground state (20 atoms, 36 k-points, further k-points of its own for the field's response): 15 s on 16 vCPUs (AMD EPYC).", "phonopy, phonon spectrum and thermal properties from given force constants (20 atoms): 3 s on 4 vCPUs (AMD EPYC).", "phonopy, phonon density of states from given force constants (20 atoms): 2 s on 4 vCPUs (AMD EPYC).", "phonopy, phonon dispersion from given force constants (20 atoms): 1 s on 4 vCPUs (AMD EPYC).", "Together these used 6.2 vCPU-hours."]}}